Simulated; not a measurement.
{"formula": "Ag2CuInS4", "space_group": "I-4", "property": "phonon spectrum", "method": {"name": "harmonic phonons by finite displacements in r²SCAN", "program": "The DFT code for the forces and phonopy 4.13 for the dynamical matrices, with our own scripts for the force constants, their interpolation and the sums", "known_error": "In our tests on crystals that r²SCAN makes metals without moments, the entropy at 298 K was typically 2% from the measured one and at worst 13% too low (13 crystals), the highest optical frequency at Γ, without any longitudinal shift, typically 4% and at worst 14% (14), and the zone's boundary wasn't tested. Those tests had phonopy's usual interpolation, and not this one, which hasn't been tested against measurement. It's least sure for the softest sound waves, which it can make too stiff or too soft, and so for the displacements, above all in layers, chains or molecules."}, "notes": ["The force constants are from frozen waves at 4 distinct wavevectors, on a superlattice that is at least 11 Å across.", "The electrons are smeared by 0.15 eV, which weakens any anomaly that comes from the Fermi surface.", "The sums over the modes are given whether or not the crystal survives to each temperature, and leave out anharmonicity, thermal expansion and the electrons' part.", "The k-points can move a metal's low modes far: in our tests a denser mesh raised one by half in one metal, and made a large imaginary one real in another.", "An instability that the Fermi surface causes between the calculated wavevectors could be missed, as could a weak one to a uniform strain.", "The Debye temperature is that of a Debye spectrum with the same mean frequency, and can lie far from the usual one, which rests on the sound waves.", "Wavevectors q are in the reciprocal axes of the conventional cell."], "values": {"has_imaginary_modes": false, "highest_frequency_cm-1": 312, "optical_frequencies_at_gamma_cm-1": [52, 52, 63, 70, 83, 83, 141, 141, 147, 218, 230, 230, 243, 270, 270, 274, 286, 304, 308, 310, 310], "frequencies_at_zone_boundary_cm-1": {"q = (1/2, 0, 1/2)": [32, 44, 54, 57, 60, 66, 75, 81, 105, 123, 136, 141, 214, 229, 234, 237, 266, 273, 275, 283, 294, 298, 307, 310], "q = (1/2, 1/2, 0)": [38, 41, 44, 46, 47, 54, 72, 74, 111, 132, 138, 144, 220, 229, 231, 234, 265, 276, 278, 281, 291, 301, 310, 312], "q = (0, 0, 1)": [44, 44, 50, 50, 52, 57, 69, 69, 99, 117, 148, 148, 222, 227, 229, 229, 263, 263, 282, 286, 299, 299, 299, 301]}, "dispersion_cm-1": {"(ζ, 0, 0)": {"ζ = 0": [0, 0, 0, 52, 52, 63, 70, 83, 83, 141, 141, 147, 218, 230, 230, 243, 270, 270, 274, 286, 304, 308, 310, 310], "ζ = 1/4*": [26, 31, 50, 54, 55, 66, 69, 80, 83, 137, 138, 145, 216, 230, 231, 240, 269, 269, 272, 286, 302, 303, 309, 311], "ζ = 1/2*": [39, 45, 49, 53, 66, 69, 72, 81, 102, 128, 132, 142, 214, 230, 233, 237, 266, 272, 275, 284, 293, 302, 305, 308], "ζ = 3/4*": [41, 45, 50, 56, 58, 60, 66, 74, 107, 120, 141, 145, 217, 227, 231, 237, 264, 271, 279, 284, 293, 299, 301, 304], "ζ = 1": [44, 44, 50, 50, 52, 57, 69, 69, 99, 117, 148, 148, 222, 227, 229, 229, 263, 263, 282, 286, 299, 299, 299, 301]}, "(ζ, ζ, 0)": {"ζ = 0": [0, 0, 0, 52, 52, 63, 70, 83, 83, 141, 141, 147, 218, 230, 230, 243, 270, 270, 274, 286, 304, 308, 310, 310], "ζ = 1/8*": [13, 19, 43, 51, 53, 66, 68, 82, 83, 137, 140, 146, 217, 229, 231, 242, 269, 270, 273, 286, 303, 305, 310, 311], "ζ = 1/4*": [25, 36, 48, 52, 63, 66, 75, 79, 85, 131, 140, 144, 217, 229, 233, 238, 268, 270, 272, 286, 296, 304, 310, 311], "ζ = 3/8*": [35, 43, 45, 49, 56, 58, 68, 79, 103, 129, 139, 144, 218, 229, 233, 234, 266, 271, 277, 284, 290, 303, 309, 311], "ζ = 1/2": [38, 41, 44, 46, 47, 54, 72, 74, 111, 132, 138, 144, 220, 229, 231, 234, 265, 276, 278, 281, 291, 301, 310, 312]}, "(0, 0, ζ)": {"ζ = 0": [0, 0, 0, 52, 52, 63, 70, 83, 83, 141, 141, 147, 218, 230, 230, 243, 270, 270, 274, 286, 304, 308, 310, 310], "ζ = 1/4*": [15, 15, 28, 52, 52, 62, 68, 81, 81, 142, 142, 144, 218, 230, 230, 241, 269, 269, 275, 286, 303, 307, 308, 308], "ζ = 1/2*": [28, 28, 51, 51, 51, 61, 67, 77, 77, 138, 145, 145, 218, 229, 229, 237, 267, 267, 277, 287, 301, 305, 305, 305], "ζ = 3/4*": [39, 39, 51, 51, 53, 59, 72, 72, 85, 127, 147, 147, 220, 229, 229, 231, 264, 264, 279, 287, 299, 301, 301, 302], "ζ = 1": [44, 44, 50, 50, 52, 57, 69, 69, 99, 117, 148, 148, 222, 227, 229, 229, 263, 263, 282, 286, 299, 299, 299, 301]}}, "density_of_states": {"bin_width_cm-1": 20, "percent_of_modes": [0, 5, 15, 12, 3, 2, 7, 5, 0, 0, 4, 12, 0, 12, 10, 11]}, "mean_frequency_cm-1": 174, "mean_frequency_by_element_cm-1": {"Ag": 83, "Cu": 143, "In": 116, "S": 242}, "debye_temperature_of_the_mean_frequency_K": 334, "widest_gap_cm-1": 66, "branch_groups": [{"branches": 12, "range_cm-1": [0, 148], "kinetic_energy_percent": {"Ag": 46, "In": 21, "Cu": 20, "S": 14}}, {"branches": 4, "range_cm-1": [214, 243], "kinetic_energy_percent": {"S": 87}}, {"branches": 8, "range_cm-1": [263, 312], "kinetic_energy_percent": {"S": 86}}], "zero_point_energy_meV_per_atom": 32.4, "vibrational_free_energy_meV_per_atom": {"50 K": 31, "100 K": 26, "200 K": 4, "298 K": -29, "600 K": -171, "1000 K": -418}, "vibrational_entropy_J_per_K_mol_atoms": {"50 K": 6.3, "100 K": 14.4, "200 K": 27.2, "298 K": 36.1, "600 K": 52.9, "1000 K": 65.5}, "isochoric_heat_capacity_J_per_K_mol_atoms": {"50 K": 8.6, "100 K": 15.2, "200 K": 21.3, "298 K": 23.1, "600 K": 24.5, "1000 K": 24.8}, "isochoric_specific_heat_at_298_K_J_per_g_K": 0.354, "mean_on_site_force_constant_N_per_m": {"Ag": 65, "Cu": 99, "In": 138, "S": 121}, "rms_displacement_along_one_axis_at_298_K_Å": {"Ag": 0.153, "Cu": 0.132, "In": 0.131, "S": 0.128}, "rms_displacement_along_one_axis_at_0_K_Å": {"Ag": 0.051, "Cu": 0.051, "In": 0.045, "S": 0.055}, "rms_displacement_by_axis_at_298_K_Å": {"Ag": {"c": 0.166, "perpendicular to c": 0.146}, "Cu": {"c": 0.138, "perpendicular to c": 0.129}, "In": {"c": 0.135, "perpendicular to c": 0.129}, "S": {"c": 0.132, "perpendicular to c": 0.126}}}, "structure": {"cell": {"a": 5.711, "c": 10.783}, "sites": [["Ag", "2a", 0, 0, 0], ["Ag", "2c", 0, 0.5, 0.25], ["Cu", "2b", 0, 0, 0.5], ["In", "2d", 0, 0.5, 0.75], ["S", "8g", 0.2314, 0.2324, 0.6163]], "relaxed_in": "r²SCAN", "starting_structure": "a calculated one from the Alexandria database"}, "ground_state": {"method": "r²SCAN", "program": "dft", "energy_above_hull_meV_per_atom": 78, "magnetic_order": "none"}, "notes_on_the_results": {"notes": ["For the interpolation, each force constant is shared among its pair's periodic images, with weights that fall as the seventh power of their distance, and the shares are then adjusted to meet Born and Huang's conditions of rotational invariance and zero stress. That leaves the modes at the superlattice's own wavevectors as they were calculated.", "The zone's boundary is listed only where a wave doubles the cell. The softest mode there has 46% of its kinetic energy on Ag, 26% on In and 18% on S. Ag moves furthest.", "The dispersion's lines are in the reciprocal axes of the conventional cell, and run from Γ up to the wave that doubles the primitive cell. A point with * is interpolated, which is least sure for the lowest branches, and can make a real mode imaginary, or an imaginary one real."]}, "run_times": {"this_property": ["r²SCAN single point (8 atoms, 576 k-points): 38 s on 4 vCPUs (Intel Xeon).", "r²SCAN single point, 58 runs: from 25 s to 1.7 min (both of those: 16 atoms, 288 k-points) on 16 vCPUs, summing to 49 min.", "phonopy, phonon spectrum and thermal properties from given force constants (8 atoms): 2 s on 4 vCPUs (AMD EPYC).", "phonopy, phonon spectrum and thermal properties from given force constants (8 atoms): 1 s on 1 vCPU (Intel Xeon).", "phonopy, phonon density of states from given force constants (8 atoms): 1 s on 1 vCPU (Intel Xeon).", "phonopy, phonon dispersion from given force constants (8 atoms): 1 s on 1 vCPU (Intel Xeon).", "Together these used 13 vCPU-hours."]}}